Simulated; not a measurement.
{"formula": "SrHfN2", "space_group": "R-3m", "property": "point defect", "of": {"defect": "interstitial Hf"}, "method": {"name": "HSE06 supercell at one k-point, with the atoms held where r²SCAN left them after a search in PBEsol, and corrected for its size", "program": "VASP 6.6.1, with our DFT code for the band gap and the permittivities, and pydefect 0.10.1 for the correction", "known_error": "This sort of defect wasn't checked systematically, but donors' levels deeper than 0.1 eV were 0.3 eV from measured ones on average, and anion vacancies' 0.5 eV."}, "notes": ["Charges from +4 to +2 were calculated, in a supercell of 64 atoms whose images lie 9.7 Å apart. There, at one mean-value k-point, away from Γ, VASP relaxed six defect structures with PBEsol, and then, with r²SCAN, the best at each charge that the defect held. A relaxation stops, often at its first step in the second functional, once it is predicted to gain under 4 meV more in the first or 8 meV in the second, and that gain is counted. One that runs out of steps may have up to 50 meV left. The size correction (after Kumagai and Oba) uses a static permittivity of 39 to 143 by axis.", "Only its likeliest places were calculated, so a lower one may have been missed. Only the nearest neighbours are listed, so longer bonds may be left out.", "A shallow level's depth isn't the hybrid's own, since the model takes its mass and permittivity from the study in r²SCAN.", "The remaining notes are on the crystal's structure and ground state.", "A real form can lie above another if it is made at high pressure or temperature. DFT can also misrank two forms, as r²SCAN puts rutile above anatase, and hcp Co above bcc."], "caution": "Some of these results are doubtful; see the notes after them.", "structure": {"cell": {"a": 3.341, "c": 17.712}, "sites": [["Sr", "3a", 0, 0, 0], ["Hf", "3b", 0, 0, 0.5], ["N", "6c", 0, 0, 0.2328]], "relaxed_in": "r²SCAN", "starting_structure": "a calculated one from the Materials Project"}, "values": {"host_band_gap_eV": 1.19, "stable_charges": [4, 3, 2, 1, 0], "further_charges_may_be_stable": true, "transition_levels": [{"charges": "+4/+3", "above_valence_band_eV": 1.17, "below_conduction_band_eV": 0.02, "kind": "shallow donor"}, {"charges": "+3/+2", "above_valence_band_eV": 1.19, "below_conduction_band_eV": 0.0, "kind": "shallow donor"}, {"charges": "+2/+1", "above_valence_band_eV": 1.19, "below_conduction_band_eV": 0.0, "kind": "shallow donor"}, {"charges": "+1/0", "above_valence_band_eV": 1.19, "below_conduction_band_eV": 0.0, "kind": "shallow donor"}]}, "ground_state": {"method": "r²SCAN", "program": "our DFT code", "energy_above_hull_meV_per_atom": 17, "magnetic_order": "none"}, "notes_on_the_results": {"notes": ["VASP then ran HSE06 on two of the defect's structures and on the perfect cell, with the atoms held. Those are the states that were stable in r²SCAN or might become so, with any other spin that lay lowest in PBEsol but that neither of the two could hold, and the hybrid hasn't tested any other charge. The valence-band top is the perfect cell's highest level, moved by r²SCAN's step from its k-point to the true top, and the gap of 1.2 eV is HSE06's by our DFT code. These values leave out spin–orbit coupling, which narrows the ground state's gap by 0.04 eV.", "As the Fermi level rises through the gap, the defect's charge goes from +4 to +3, then +2, then +1, then 0. (+4/+3) is shallow: no deeper state of its electron was found, and a hydrogen-like model with a calculated band mass of 0.29 free-electron masses binds it by roughly 0.016 eV. (+3/+2) is shallow: no deeper state of its electron was found, and a hydrogen-like model with a calculated band mass of 0.29 free-electron masses binds it by under 0.01 eV. (+2/+1) is shallow: no supercell had that charge, and a hydrogen-like model with a calculated band mass of 0.29 free-electron masses binds it by under 0.01 eV. (+1/0) is shallow: no supercell had that charge, and a hydrogen-like model with a calculated band mass of 0.29 free-electron masses binds it by under 0.01 eV. No negative state was found to be stable in the gap.", "Counting from the valence-band top, the study from r²SCAN's energies, in the same gap, has (+4/+3) shallow, about 0.016 eV from the conduction-band bottom by a hydrogen-like model; (+3/+2) shallow, under 0.01 eV from the conduction-band bottom by a hydrogen-like model; (+2/+1) shallow, under 0.01 eV from the conduction-band bottom by a hydrogen-like model; (+1/0) shallow, under 0.01 eV from the conduction-band bottom by a hydrogen-like model.", "At a charge of +4, it has 4 N at 1.97 to 2.01 Å.", "In HSE06 some of the charge is in a band at a charge of +3, so that state is left out.", "Where Hf has a partly filled d or f shell, its levels are less sure, since its structures and spins come from semilocal functionals, and a hybrid too can misplace such a shell. No run was made at a charge of +1 and 0, so a deeper state there isn't ruled out. No run was made at a negative charge, since the search stops where PBEsol shows no level of the defect's own for more electrons, so such a state isn't ruled out.", "These further numbers aren't settled. A state at a charge of +3 isn't counted, since some of the charge is in a band. If it is counted, then by HSE06's own states, at +4 and +3, (+4/+3) lies 0.43 eV inside the conduction band. The energy of so spread an electron depends on the cell. At its one k-point, the perfect crystal's lowest empty level lies 0.82 eV above the conduction-band bottom, and the electron gains up to 0.14 eV by exchange with itself.", "The remaining notes are on the crystal's structure and ground state.", "The crystal lies 17 meV per atom above another structure of this formula, one from the Materials Project in space group P4/nmm.", "At its size, the gap in r²SCAN is typically 20 to 40% too narrow, by our tests, and can be under half the real one."]}, "run_times": {"this_property": ["Our DFT code, r²SCAN single point (4 atoms, 196 k-points): 7 s on 4 vCPUs (Intel Xeon).", "Our DFT code, HSE06 single point (4 atoms, 256 k-points): 21 s on 16 vCPUs (AMD EPYC).", "Our DFT code, r²SCAN single point with band energies (4 atoms, 432 k-points, bands at 4 k-points): 10 s on 4 vCPUs (Intel Xeon).", "Our DFT code, r²SCAN DFPT Γ-point phonons, permittivity and Born charges with their ground state (4 atoms, 400 k-points, 1,350-point k-mesh for the density and further k-points of its own for the field's response): 3.5 min on 4 vCPUs (AMD EPYC).", "pydefect, finite-size charge corrections, 9 runs: 2 to 3 s each on 4 vCPUs, summing to 21 s.", "Its runs, timed or not, include those on the perfect crystal, and the semilocal search for the defect's structures."]}}